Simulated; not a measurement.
{"formula": "Sc3Mg2Pd", "space_group": "Cmmm", "property": "relaxed structure and formation energy", "method": {"name": "r²SCAN", "program": "dft", "known_error": "On alloys and other crystals with few anions or none in our tests, it missed measured formation enthalpies by 0.05 eV per atom and volumes by 1.5% on average. Its competing phases and elements may have used any of our builds. Put on one zero, their energies agreed within 0.13 meV per atom in nine of ten, but about one magnetic run in fifty ended in another state."}, "notes": ["A learned potential took the relaxation's first steps, and DFT finished it. No distortion of lower symmetry was looked for, except any that an order of spins or orbitals brings, so the crystal may be unstable against one.", "The hull is built from a list of measured and predicted phases of these elements, in the same method. Most of those were relaxed by a learned potential and then loosely by DFT, which in a few left the potential's cell as it was.", "In our tests the cohesive energies of 22 transition metals missed by 0.4 eV per atom on average, and a compound carries its elements' errors in proportion.", "The states at the Fermi level are averaged over about 0.1 eV.", "A label such as Sc1 counts that element's sites, in the structure's order.", "The formation energy is relative to hcp Sc (ferromagnetic in r²SCAN, unlike the real metal; the moments lower that metal by about 40 meV per Sc atom), hcp Mg and fcc Pd (ferromagnetic in r²SCAN, unlike the real metal; the moments lower that metal by about 10 meV per Pd atom).", "Our list of phases has no other structure of this formula, so none was compared."], "structure": {"cell": {"a": 4.807, "b": 14.621, "c": 7.299}, "sites": [["Sc", "4k", 0, 0, 0.2663], ["Sc", "8n", 0, 0.325, 0.2856], ["Mg", "2b", 0.5, 0, 0], ["Mg", "2c", 0.5, 0, 0.5], ["Mg", "4i", 0, 0.1673, 0], ["Pd", "4j", 0, 0.1464, 0.5]], "relaxed_in": "r²SCAN", "before_relaxation": {"source": "a calculated one from the Alexandria database", "space_group": "Cmmm", "cell": {"a": 4.829, "b": 14.632, "c": 7.259}, "sites": [["Sc", "4k", 0, 0, 0.2642], ["Sc", "8n", 0, 0.3252, 0.2818], ["Mg", "2b", 0.5, 0, 0], ["Mg", "2c", 0.5, 0, 0.5], ["Mg", "4i", 0, 0.1668, 0], ["Pd", "4j", 0, 0.1489, 0.5]]}}, "values": {"formation_energy_eV_per_atom": -0.319, "energy_above_hull_meV_per_atom": 37, "cohesive_energy_eV_per_atom": 3.59, "band_gap_eV": 0.0, "states_at_fermi_level_per_eV_per_atom": 0.68, "unenhanced_sommerfeld_coefficient_mJ_per_K2_per_mol_of_atoms": 1.61, "density_g_per_cm3": 3.75, "volume_Å3_per_atom": 21.38, "magnetic_order": "none", "dimensions_of_bonding": 3, "is_polar": false, "nearest_neighbours_Å": {"Sc–Pd": 2.74, "Sc–Mg": 2.95}, "neighbours": {"Sc1": "2 Pd at 2.74 Å, 6 Mg (2 at 2.95, 2 at 3.09 and 2 at 3.12 Å) and 5 Sc (1 at 3.41 and 4 at 3.51 Å)", "Sc2": "3 Pd (2 at 2.90 and 1 at 3.04 Å), 5 Mg at 3.00 to 3.30 Å and 5 Sc (1 at 3.13, 2 at 3.25 and 2 at 3.51 Å)", "Mg1": "8 Sc (4 at 3.09 and 4 at 3.30 Å) and 4 Mg at 3.43 Å", "Mg2": "8 Sc (4 at 2.95 and 4 at 3.00 Å) and 4 Pd at 3.22 Å", "Mg3": "8 Sc (2 at 3.11, 2 at 3.12 and 4 at 3.18 Å) and 4 Mg (2 at 3.41 and 2 at 3.43 Å)", "Pd": "8 Sc (2 at 2.74, 4 at 2.90 and 2 at 3.04 Å) and 2 Mg at 3.22 Å"}, "shortest_distances_of_other_pairs_Å": {"Pd–Pd": 3.87}, "lowest_mixture_of_other_formulas": [{"formula": "Sc5Mg4Pd2", "space_group": "Pbam", "share_of_atoms": 0.705, "formation_energy_eV_per_atom": -0.387, "structure_is_by_analogy": true}, {"formula": "Sc4Mg3", "space_group": "I4/mmm", "share_of_atoms": 0.179, "formation_energy_eV_per_atom": -0.036, "structure_is_from": "Alexandria"}, {"formula": "Sc2Pd", "space_group": "Fd-3m", "share_of_atoms": 0.115, "formation_energy_eV_per_atom": -0.662, "structure_is_from": "the Materials Project"}], "energy_above_that_mixture_meV_per_atom": 37}, "notes_on_the_results": {"notes": ["No lower state came from starting with parallel or opposed spins."]}, "run_times": {"relaxation_and_ground_state": ["The learned potential PET-MAD, first guess at the structure, which DFT may not use (12 atoms): 15 s on 4 vCPUs (AMD EPYC).", "r²SCAN single point, 10 runs (12 atoms): from 11 s (144 k-points, light settings) to 43 s (144 k-points, spin-polarised, light settings) on 4 vCPUs (AMD EPYC), summing to 4.0 min.", "r²SCAN single point, 3 runs: from 10 s (12 atoms, 360 k-points) to 19 s (24 atoms, 80 k-points, spin-polarised, light settings) on 16 vCPUs (AMD EPYC), summing to 47 s.", "r²SCAN relaxation (12 atoms, 144 k-points, 6 steps): 15 s on 16 vCPUs (AMD EPYC).", "r²SCAN single point with band energies (12 atoms, 192 k-points, bands at 190 k-points): 12 s on 16 vCPUs (AMD EPYC).", "Together these used 37 vCPU-minutes."]}}